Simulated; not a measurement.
{"formula": "MgAl2O4", "space_group": "Fd-3m", "property": "point defect", "of": {"defect": "V on Mg's site"}, "method": {"name": "HSE06 supercell at one k-point, with the atoms relaxed from where r²SCAN left them after a search in PBEsol, and corrected for its size, with r²SCAN's changes of energy in a larger supercell of 182 atoms", "program": "VASP 6.6.1, with our DFT code for the band gap and the permittivities, and pydefect 0.10.1 for the correction", "known_error": "Twelve levels of V to Ni in five semiconductors, none an oxide or halide, lay 0.2 eV too near the valence band on average and up to 0.75; those tests had no larger supercell and no relaxation in the hybrid."}, "notes": ["Only the nearest neighbours are listed, so longer bonds may be left out.", "The remaining notes are on the crystal's structure and ground state.", "The gap in r²SCAN is typically 20 to 30% too narrow, by our tests."], "caution": "Some of these results are doubtful; see the notes after them.", "structure": {"origin_choice": 2, "cell": {"a": 8.085}, "sites": [["Mg", "8a", 0.125, 0.125, 0.125], ["Al", "16d", 0.5, 0.5, 0.5], ["O", "32e", 0.2636, 0.2636, 0.2636]], "relaxed_in": "r²SCAN", "starting_structure": "a measured one from the Crystallography Open Database"}, "values": {"host_band_gap_eV": 7.18, "stable_charges": [3, 2, 1, 0], "transition_levels": [{"charges": "+3/+2", "above_valence_band_eV": 1.32, "below_conduction_band_eV": 5.86}, {"charges": "+2/+1", "above_valence_band_eV": 2.01, "below_conduction_band_eV": 5.16}, {"charges": "+1/0", "above_valence_band_eV": 5.03, "below_conduction_band_eV": 2.14}], "capture_of_a_carrier": {"charge_before": 0, "captures": "hole", "zero_phonon_line_eV": 5.03, "relaxation_energy_eV": 1.33, "mean_phonon_energy_meV": 86, "huang_rhys_factor": 15.5, "classical_barrier_to_nonradiative_capture_eV": 2.58, "emission_peak_if_radiative_eV": 3.71, "emission_width_at_300_K_eV": 0.82}}, "ground_state": {"method": "r²SCAN", "program": "our DFT code", "energy_above_hull_meV_per_atom": 0, "magnetic_order": "none"}, "notes_on_the_results": {"notes": ["Charges from +3 to −3 were calculated, in a supercell of 84 atoms whose images lie 9.9 Å apart. There, at one mean-value k-point, away from Γ, VASP relaxed 34 defect structures with PBEsol, and then, with r²SCAN, the best at each charge that the defect held. A relaxation stops, often at its first step in the second functional, once it is predicted to gain under 4 meV more in the first or 8 meV in the second, and that gain is counted. One that runs out of steps may have up to 50 meV left. The size correction (after Kumagai and Oba) uses a static permittivity of 7.9.", "VASP then relaxed the perfect cell and seven of the defect's structures in HSE06, on the same lattice. The perfect cell's atoms hardly moved. The valence-band top is the perfect cell's highest level, moved by r²SCAN's step from its k-point to the true top, and the gap of 7.2 eV is HSE06's by our DFT code.", "With r²SCAN, VASP also relaxed the states that are stable or nearly so in a larger supercell, of 182 atoms whose images lie 12.8 Å apart, and corrected them likewise. That changed their energies by 0.00 eV at +3, +0.03 eV at +2, 0.00 eV at +1, −0.01 eV at 0 and 0.00 eV at −1. HSE06 wasn't run in that cell, and its energies at those charges are given the same changes.", "As the Fermi level rises through the gap, the defect's charge goes from +3 to +2, then +1, then 0. (+3/+2) lies 1.32 eV above the valence-band top and 5.86 eV below the conduction-band bottom. (+2/+1) lies 2.01 eV above the valence-band top and 5.16 eV below the conduction-band bottom. (+1/0) lies 5.03 eV above the valence-band top and 2.14 eV below the conduction-band bottom. No negative state was found to be stable in the gap (though the crossing (0/−1) lies only 0.01 eV inside the conduction band).", "Counting from the valence-band top, the study from r²SCAN's energies, in the same gap, has (+3/+2) at 1.76 eV; (+2/+1) at 2.41 eV; (+1/0) at 5.22 eV; (0/−1) at 7.17 eV.", "At a charge of +3, it has 4 O at 1.72 Å, where Mg had 4 O at 1.94 Å. At a charge of +2, with one unpaired electron and 98% of the atoms' spin on one V, it has 4 O at 1.80 Å, where Mg had 4 O at 1.94 Å. At a charge of +1, with two unpaired electrons and 99% of the atoms' spin on one V, it has 4 O at 1.90 Å, where Mg had 4 O at 1.94 Å. At a charge of 0, with three unpaired electrons and 98% of the atoms' spin on one V, it has 4 O at 2.01 Å, where Mg had 4 O at 1.94 Å.", "The defect's own relaxation in HSE06 gained 0.04 eV at +3, 0.02 eV at +2, 0.00 eV at +1, 0.01 eV at 0, 0.01 eV at −1, 0.03 eV at −2 and 0.04 eV at −3.", "At a charge of 0 the defect can capture a hole from the valence-band top, which frees 5.03 eV. The atoms then move, by 1.3 amu^½ Å in mass-weighted distance, and give 1.33 eV to phonons, so the emission peaks at 3.71 eV. Of that relaxation, 0.47 eV is the correction for the cell's size, mostly for the ions' polarisation beyond it. The motion and its forces are only those within the cell. By the forces that set off that motion, the phonons' mean energy is 86 meV, and so the Huang–Rhys factor is 15. That makes the band 0.80 eV wide at half its height in the cold, and 0.82 eV at 300 K. The two states' parabolas cross 2.6 eV up, which is the classical barrier to capture without light. Any error in HSE06's gap passes into these energies. Stiff modes rule the phonons' mean energy, so the Huang–Rhys factor is a lower bound. This isn't the light of a transition within V's own d or f shells, which wasn't calculated. In our one test, HSE06 put the emission of C in GaN 0.6 eV too low.", "At a charge of −1 and −3 at least one starting structure didn't settle, or rearranged the whole cell, and is left out. Where V has a partly filled d or f shell, its levels are less sure, since its starting structures and spins are r²SCAN's, and a hybrid too can misplace such a shell.", "HSE06 often makes so wide a gap too narrow, by a few tenths of an eV or, in the widest, by over 2 eV, so levels may lie further from one edge or both than is given, and one just inside the true gap may be missed."]}, "run_times": {"this_property": ["Our DFT code, r²SCAN single point (14 atoms, 4×4×4 k-mesh): 5 s on 4 vCPUs (AMD EPYC).", "Our DFT code, HSE06 single point with band energies (14 atoms, 4×4×4 k-mesh, bands at 1 k-point): 14 s on 16 vCPUs (AMD EPYC).", "Our DFT code, r²SCAN single point with band energies (14 atoms, 5×5×5 k-mesh, bands at 4 k-points): 4 s on 4 vCPUs (AMD EPYC).", "Our DFT code, r²SCAN DFPT Γ-point phonons, permittivity and Born charges with their ground state (14 atoms, 4×4×4 k-mesh, 4×4×4 k-mesh for the density and further k-points of its own for the field's response): 30 s on 4 vCPUs (AMD EPYC).", "pydefect, finite-size charge corrections, 46 runs: 2 to 3 s each on 4 vCPUs (AMD EPYC), summing to 1.8 min.", "Its runs, timed or not, include those on the perfect crystal, and the semilocal search for the defect's structures."]}}